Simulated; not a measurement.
{"formula": "ZnGeF6", "space_group": "Fm-3m", "property": "band gap", "method": {"name": "HSE06, without phonons or spin–orbit coupling, but for the values that name the coupling", "program": "dft"}, "caution": "The crystal's structure or ground state is in some doubt; see the notes after the results.", "values": {"band_gap_eV": 6.94, "gap_type": "direct", "valence_top_at": "Γ", "conduction_bottom_at": "Γ", "least_direct_gap_eV": 6.94, "band_gap_with_spin_orbit_eV": 6.93}, "structure": {"cell": {"a": 7.608}, "sites": [["Zn", "4a", 0, 0, 0], ["Ge", "4b", 0.5, 0.5, 0.5], ["F", "24e", 0.2639, 0, 0]], "relaxed_in": "r²SCAN", "starting_structure": "a calculated one from the Open Quantum Materials Database"}, "ground_state": {"method": "r²SCAN", "program": "dft", "energy_above_hull_meV_per_atom": 28, "band_gap_eV": 5.18, "magnetic_order": "none"}, "notes_on_the_results": {"notes": ["The gap with spin–orbit coupling is HSE06's, less the 0.01 eV that the coupling takes from the gap in r²SCAN on this structure.", "The remaining notes are on the crystal's structure and ground state.", "The crystal lies 28 meV per atom above another structure of this formula, one built by analogy with a form of ZnSnF₆, in space group R-3."], "on_the_method": {"known_error": "In our tests on 19 halides to which it gave over 6 eV, HSE06 was 2 eV narrower than the measured gap on average."}}, "run_times": {"this_property": ["HSE06 single point (8 atoms, 4×4×4 k-mesh): 6 s on 16 vCPUs (AMD EPYC).", "r²SCAN+SOC single point with band energies (8 atoms, 5×5×5 k-mesh, with a search for the band edges over many further k-points): 6 s on 16 vCPUs (AMD EPYC).", "Together these used 3.2 vCPU-minutes.", "Of these, the runs added for a study of the band edges with spin–orbit coupling (methods run: r²SCAN+SOC) used 96 vCPU-seconds.", "A calculation may also rest on runs that weren't added for it."]}}